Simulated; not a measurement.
{"formula": "Ba4Al3Sn", "space_group": "Pmm2", "property": "electric field gradients and quadrupole couplings", "method": {"name": "r²SCAN", "program": "dft", "known_error": "In our tests on 74 crystals, none a known magnet or with a U, 83 quadrupole couplings lay typically 10% from the measured ones, but small ones can be far off, and in four salts with nearly degenerate d orbitals Fe's Mössbauer splittings were mostly 1.6 to 3 times too large."}, "notes": ["The gradients are for atoms at rest. Vzz is the tensor's principal value of largest size. A coupling is the size of eQVzz/h, for the isotope's tabulated quadrupole moment Q (Stone, IAEA, INDC(NDS)-0833, 2021). A site's number counts its element's sites in the structure's order.", "Spin–orbit coupling is left out, which can move the gradients at and beside Sn. In our tests it moved some heavy elements' by next to nothing, and Bi's in Bi₂Se₃ by over half.", "The gradients are those of the magnetic state, whose order, uneven filling of the orbitals or slight distortion can give a site a gradient or an asymmetry that the structure's symmetry forbids. Where it makes a site's atoms differ, the largest is given. An NQR line leaves out the hyperfine field of that order, which would split it."], "caution": "Some of these results are doubtful; see the notes after them.", "structure": {"cell": {"a": 4.638, "b": 5.233, "c": 12.805}, "sites": [["Ba", "1a", 0, 0, 0], ["Ba", "1b", 0, 0.5, 0.5035], ["Ba", "1c", 0.5, 0, 0.2822], ["Ba", "1d", 0.5, 0.5, 0.7835], ["Al", "1a", 0, 0, 0.6956], ["Al", "1b", 0, 0.5, 0.2052], ["Al", "1c", 0.5, 0, 0.5923], ["Sn", "1d", 0.5, 0.5, 0.0765]], "relaxed_in": "r²SCAN", "starting_structure": "a guess, made by putting other elements into a known structure and scaling its cell"}, "values": {"sites": {"Ba1": {"Vzz_1e21_V_per_m2": 5.09, "asymmetry": 0.01, "isotope": "137Ba", "quadrupole_coupling_size_MHz": 29.1, "highest_NQR_line_MHz": 14.5}, "Ba2": {"Vzz_1e21_V_per_m2": 3.44, "asymmetry": 0.34, "isotope": "137Ba", "quadrupole_coupling_size_MHz": 19.6, "highest_NQR_line_MHz": 10.0}, "Ba3": {"Vzz_1e21_V_per_m2": -0.95, "asymmetry": 0.71, "isotope": "137Ba", "quadrupole_coupling_size_MHz": 5.45, "highest_NQR_line_MHz": 2.95}, "Ba4": {"Vzz_1e21_V_per_m2": -1.91, "asymmetry": 0.98, "isotope": "137Ba", "quadrupole_coupling_size_MHz": 10.9, "highest_NQR_line_MHz": 6.26}, "Al1": {"Vzz_1e21_V_per_m2": -1.35, "asymmetry": 0.47, "Vzz_axis": "along a", "isotope": "27Al", "quadrupole_coupling_size_MHz": 4.78, "highest_NQR_line_MHz": 1.38}, "Al2": {"Vzz_1e21_V_per_m2": -1.18, "asymmetry": 0.83, "Vzz_axis": "along c", "isotope": "27Al", "quadrupole_coupling_size_MHz": 4.19, "highest_NQR_line_MHz": 1.14}, "Al3": {"Vzz_1e21_V_per_m2": -1.59, "asymmetry": 0.03, "Vzz_axis": "along a", "isotope": "27Al", "quadrupole_coupling_size_MHz": 5.64, "highest_NQR_line_MHz": 1.69}, "Sn": {"Vzz_1e21_V_per_m2": 6.26, "asymmetry": 0.91}}}, "ground_state": {"method": "r²SCAN", "program": "dft", "energy_above_hull_meV_per_atom": 105, "magnetic_order": "ferromagnetic", "kind_of_order_is_decided_in_this_method": false}, "notes_on_the_results": {"notes": ["By Löwdin's projections, Al1's p orbital along the axis of Vzz holds 0.77 electrons, and the two across it 0.80 each on average; Al2's p orbital along the axis of Vzz holds 0.83 electrons, and the two across it 0.69 each on average; Al3's p orbital along the axis of Vzz holds 0.77 electrons, and the two across it 0.79 each on average. These counts move charge from anions to cations, so they compare only between sites with like neighbours, and to about 0.03 electron. In our tests an imbalance of under 0.2 electron followed the gradient poorly.", "At Ba1, Ba2, Ba3, Ba4 and Sn, a coarser mesh of k-points may change the gradient by up to a quarter, or by 0.04 × 10²¹ V/m² where it is small.", "Where the asymmetry is near 1, Vzz's sign and axis say little.", "The remaining notes are on the crystal's structure and ground state.", "The magnetic order is undecided, since the lowest states are too close to rank with confidence. DFT often gives a metal weak moments that the real one lacks, so this one's may not be real."]}, "run_times": {"this_property": ["r²SCAN single point with electric field gradients, 2 runs (8 atoms, spin-polarised): 68 s (616 k-points) and 2.0 min (1,320 k-points) on 16 vCPUs (AMD EPYC).", "r²SCAN single point (8 atoms, 288 k-points, spin-polarised): 42 s on 16 vCPUs (AMD EPYC).", "Together these used 61 vCPU-minutes."]}}